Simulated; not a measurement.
{"formula": "Er2SiO5", "space_group": "C2/c", "property": "surface energy and band edges", "of": {"face": "(0 0 1)", "termination": "Er, with O at 0.22 Å, O at 0.58 Å, O at 0.92 Å, Er at 1.13 Å and 2 O at 1.24 Å beneath it as cut"}, "method": {"name": "r²SCAN on a slab, with HSE06 for the band edges that are marked so", "program": "our DFT code", "known_error": "In our tests on ten faces, ionisation energies were on average 0.4 eV off in HSE06 and 0.8 in r²SCAN, and up to 1.1 and 1.7 too low (MgO), and seven faces' affinities 0.3 and 0.4 eV off on average, and up to 0.9 and 1.2; the surface energy is untested."}, "notes": ["The band edges are the crystal's own, and leave out the face's states in the gap.", "The cut breaks 16.8 Er–O (2.17 to 2.31 Å) bonds per nm², for the two new faces together.", "The band edges leave out the 4f levels of Er, which may really lie in the gap and set the ionisation energy or the affinity.", "The slab is bare and stoichiometric. A learned potential (PET-OMat) chose its cut and starting positions, from which r²SCAN relaxed it, with its middle held. A reconstruction may have been missed.", "The remaining notes are on the crystal's structure and ground state.", "Er is calculated as trivalent, with its 4f electrons held in the core, so their moment and levels are left out. Its PAW file is pslibrary's, regenerated with an added f projector that was set by agreement with VASP.", "The gap in r²SCAN is usually too narrow, but the 4f levels that are left out, above all Pr's and Tb's, can really lie inside a wide gap, and make the real one narrower still."], "caution": "Some of these results are doubtful; see the notes after them.", "values": {"surface_energy_J_per_m2": 1.46, "ionisation_energy_eV": 6.08, "electron_affinity_eV": 0.67, "ionisation_energy_hse06_eV": 6.79, "electron_affinity_hse06_eV": 0.33, "gap_at_face_eV": 4.61, "filled_surface_states_above_valence_top_eV": 0.2, "empty_surface_states_below_conduction_bottom_eV": 0.59, "tensile_surface_stress_averaged_over_directions_N_per_m": 0.0, "outer_atoms_move_out_from_slab_middle_A": {"Er": -0.42}}, "structure": {"cell": {"a": 14.332, "b": 6.659, "c": 10.281, "beta": 122.24}, "sites": [["Er", "8f", 0.0365, 0.244, 0.465], ["Er", "8f", 0.1405, 0.1255, 0.835], ["Si", "8f", 0.1819, 0.4083, 0.3079], ["O", "8f", 0.0182, 0.0968, 0.8983], ["O", "8f", 0.0888, 0.4982, 0.1404], ["O", "8f", 0.1188, 0.2102, 0.3206], ["O", "8f", 0.2012, 0.4318, 0.9396], ["O", "8f", 0.2025, 0.1478, 0.675]], "relaxed_in": "r²SCAN", "starting_structure": "a calculated one from the Materials Project", "slab": {"atoms": 96, "thickness_A": 26.1, "surface_cell": {"a": 6.66, "b": 7.9, "gamma": 114.9}}}, "ground_state": {"method": "r²SCAN", "program": "our DFT code", "energy_above_hull_meV_per_atom": 0, "magnetic_order_without_4f_moments": "none"}, "notes_on_the_results": {"notes": ["The lowest of the face's empty states lies only 1.26 eV under the vacuum level, and so may reach well outside the face."]}, "run_times": {"this_property": ["The learned potential PET-OMat, first guess at the structure, which DFT may not use (32 atoms): 8 s on 4 vCPUs (Intel Xeon).", "The learned potential PET-OMat, screening and relaxations of candidate slabs, 4 runs: from 4.1 min (at most 128 atoms, 1 face) to 13 min (at most 128 atoms, 13 faces) on 16 vCPUs, summing to 28 min.", "Our DFT code, r²SCAN relaxation in a fixed cell, 6 runs (cell with vacuum): from 47 s (128 atoms, 6 k-points, 7 steps) to 2.5 min (96 atoms, 6 k-points, 6 steps) on 16 vCPUs, summing to 8.3 min.", "Our DFT code, r²SCAN single point, 11 runs: from 8 s (96 atoms, 2 k-points, cell with vacuum) to 79 s (64 atoms, 16 k-points, cell with vacuum) on 16 vCPUs, summing to 7.2 min.", "Our DFT code, r²SCAN single point (32 atoms, 36 k-points): 40 s on 4 vCPUs (Intel Xeon).", "Our DFT code, r²SCAN single point with band energies, 3 runs (cell with vacuum): from 99 s (96 atoms, 12 k-points, bands at 20 k-points) to 3.6 min (128 atoms, 8 k-points, bands at 14 k-points) on 16 vCPUs (Intel Xeon), summing to 8.2 min.", "Our DFT code, r²SCAN single point with band energies, 2 runs (32 atoms, bands at 1 k-point): 16 s (16 k-points) and 22 s (24 k-points) on 4 vCPUs (Intel Xeon).", "Our DFT code, HSE06 single point, 3 runs: from 2.0 min (32 atoms, 16 k-points) to 90 min (64 atoms, 4 k-points, cell with vacuum) on 16 vCPUs (Intel Xeon), summing to 2.0 h.", "Our DFT code, HSE06 single point (96 atoms, 2 k-points, cell with vacuum): 8.9 min on 32 vCPUs (AMD EPYC).", "Together these used 51 vCPU-hours.", "These runs were for 3 cuts of its faces together."]}}